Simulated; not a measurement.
{"formula": "Pb4RhSb3O13", "space_group": "R3m", "property": "effective masses", "method": {"name": "r²SCAN without spin–orbit coupling or phonons, as the bare bands' conductivity masses, averaged over each edge's carriers at 300 K", "program": "The DFT code and BoltzTraP2 26.3.1", "known_error": "We have no test on the edges of a gap that may lie between d levels, whose masses depend strongly on the functional."}, "notes": ["A carrier's mass is the harmonic mean over directions.", "The distance to the next band is the least at one k-point, among the states within 0.1 eV of the edge.", "Spin–orbit coupling on its heavy atoms can change the masses markedly.", "The remaining notes are on the crystal's structure and ground state.", "The ground state's two gaps alone don't show whether spin–orbit coupling has inverted the bands.", "With spin–orbit coupling a gap in r²SCAN is usually too narrow, unless the bands are inverted, so it needn't be nearer the real one than the gap without."], "caution": "Some of these results are doubtful; see the notes after them.", "values": {"electron_mass_mₑ": 0.32, "electron_masses_by_direction_mₑ": {"in the ab plane": 0.33, "along c": 0.3}, "electron_density_of_states_mass_mₑ": 0.32, "effective_density_of_conduction_states_at_300_K_per_cm3": 4.5e+18, "conduction_bottom_at": "Γ", "distance_to_the_next_conduction_band_eV": 1.74, "hole_mass_mₑ": 1.9, "hole_masses_by_direction_mₑ": {"in the ab plane": 1.4, "along c": 7.5}, "hole_density_of_states_mass_mₑ": 3.5, "effective_density_of_valence_states_at_300_K_per_cm3": 1.7e+20, "valence_top_at": "Γ", "distance_to_the_next_valence_band_eV": 0.0}, "structure": {"cell": {"a": 7.477, "c": 18.004}, "sites": [["Pb", "3a", 0, 0, 0], ["Pb", "9b", 0.1645, 0.8355, 0.8365], ["Rh", "3a", 0, 0, 0.5015], ["Sb", "9b", 0.1662, 0.8338, 0.3354], ["O", "3a", 0, 0, 0.1257], ["O", "9b", 0.1312, 0.8688, 0.691], ["O", "9b", 0.1342, 0.8658, 0.4418], ["O", "9b", 0.1964, 0.8036, 0.2281], ["O", "9b", 0.2033, 0.7967, 0.9807]], "relaxed_in": "r²SCAN", "starting_structure": "a calculated one from the Materials Project"}, "ground_state": {"method": "r²SCAN", "program": "dft", "energy_above_hull_meV_per_atom": 0, "magnetic_order": "none"}, "notes_on_the_results": {"notes": ["Two bands meet at the valence top, to within 5 meV.", "The gap of these bands, 0.39 eV, is well under HSE06's with spin–orbit coupling, 1.20, but HSE06 can overstate the gaps of such compounds, so either may be the nearer.", "The remaining notes are on the crystal's structure and ground state.", "In r²SCAN, a gap as narrow as this crystal's is often half the real one, or less."]}, "run_times": {"this_property": ["r²SCAN single point with band energies, 6 runs (21 atoms, 108 k-points): from 16 s (bands at 32 k-points) to 1.9 min (bands at 320 k-points) on 16 vCPUs (Intel Xeon), summing to 5.4 min.", "BoltzTraP2, band interpolation and Boltzmann transport (21 atoms, 4 bands, 359 irreducible k-points): 15 s on 4 vCPUs (AMD EPYC).", "Together these used 87 vCPU-minutes."]}}